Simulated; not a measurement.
{"formula": "MgTiIn2", "space_group": "P4/mmm", "property": "optical response and colour of a metal", "method": {"name": "r²SCAN", "program": "dft", "known_error": "In our tests on 21 metals, its reflectance near 633 nm missed the measured one by 4 percentage points in the median, but by 19 to 28 in copper, TiN and AuAl₂, and in an earlier test by 38 in VN."}, "notes": ["The spectrum is that of independent particles, without local fields or spin–orbit coupling. The free electrons' damping isn't calculated, but taken as 0.1 eV. The transitions between bands are smeared by 0.1 eV, and their lifetimes, which would smooth peaks and dips, are left out.", "A reflectance is a flat surface's at normal incidence, and the colour is that of its mirror reflection in daylight. They and ε are means over polarisations. The film is free-standing and has that mean ε, and the sunlight is AM1.5G. The sphere is far smaller than the wavelength, and a value for a range is a mean over photon energy.", "These are the figures of the magnetic order that is given, and can change much with that order. The plasma energy and colour can be far off if the moments are false.", "The lowest plasmon is taken as the first energy at which ε₁ rises through zero with an ε₂ under 2, or under 5 if that zero is sharp. The strongest peak of energy loss can lie far higher. Over 8 eV ε₁ often grazes zero, so the plasmon can be many eV wide, and another zero could have counted. Its energy hasn't been tested against measurement.", "The remaining notes are on the crystal's structure and ground state.", "r²SCAN can give a metal moments that are too large, or that the real one lacks, and can choose the wrong order."], "caution": "The crystal's structure or ground state is in some doubt; see the notes after the results.", "values": {"unscreened_plasma_energy_of_free_electrons_eV": 3.49, "polarisation_of_plasmon_and_onset": "across c", "lowest_plasmon_eV": 12.86, "interband_onset_eV": null, "reflectance_percent": {"450 nm": 62, "550 nm": 61, "633 nm": 57, "650 nm": 57}, "permittivity_at_633_nm": {"ε1": 8.3, "ε2": 31}, "interband_ε2": {"0.5 eV": 60, "0.75 eV": 39, "1 eV": 31, "1.25 eV": 28, "1.5 eV": 29, "2 eV": 32, "3 eV": 23, "5 eV": 4.3}, "colour_CIELAB": {"L*": 82, "a*": -2, "b*": -2, "C*": 2}, "sunlight_absorbed_by_an_opaque_piece_percent": 40, "daylight_through_a_10_nm_film_percent": 12, "width_of_hyperbolic_range_eV": null, "absorption_of_a_small_sphere_in_water_um2_per_um3": {"400 to 700 nm": 9.1, "700 to 1350 nm": 4.2}, "mean_interband_ε2_from_800_to_2500_nm": 35}, "structure": {"cell": {"a": 3.058, "c": 8.869}, "sites": [["Mg", "1a", 0, 0, 0], ["Ti", "1b", 0, 0, 0.5], ["In", "2h", 0.5, 0.5, 0.2604]], "relaxed_in": "r²SCAN", "starting_structure": "a calculated one from the Alexandria database"}, "ground_state": {"method": "r²SCAN", "program": "dft", "energy_above_hull_meV_per_atom": 67, "magnetic_order": "antiferromagnetic"}, "notes_on_the_results": {"notes": ["The free electrons' plasma energy is 3.49 eV (3.6 across c and 3.1 along c). The plasmon is given for light polarised across c, where the crystal conducts best. That polarisation's ε₁ first rises through zero at 0.81 eV, but with an ε₂ of 37 that is too damped to count as a plasmon. The lowest zero that is sharp, or has little loss, is the plasmon at 12.86 eV.", "For light polarised across c, the ε₂ of the transitions between bands is already over 1 at 0.3 eV, the lowest energy that is looked at, so no onset is given. A clear window, in which it stays under 1 just above the plasmon, is looked for only where the plasmon lies under 5 eV.", "At 633 nm, by axis, ε is 8.7 + 36i across c and 7.4 + 22i along c. Depending on the polarisation, the reflectance runs from 52 to 62%, a contrast of 10 points.", "The absorption of a small sphere of it in water has no strong, clear peak between 0.5 and 5 eV, but rises to 78 μm² per μm³ by 5 eV. The sphere's plasmon needs ε₁ near −3.5 and a small ε₂.", "From 2.19 eV to 2.94 eV, ε₁ is negative for one polarisation and positive for another, and that is the widest of several such stretches. But to count as hyperbolic it has to be larger in size than ε₂ in both, and no such range is 0.05 eV wide. Within that stretch it comes nearest at 2.29 eV, where ε is −1.9 + 37i across c and 2.1 + 23i along c.", "The order of its spins splits polarisations that the structure makes alike, so its contrast between polarisations and any hyperbolic range may owe something to that order, and aren't given as values.", "The remaining notes are on the crystal's structure and ground state.", "The crystal lies 67 meV per atom above another structure of this formula, one from Alexandria in space group P4/mmm too but with its atoms arranged differently."]}, "run_times": {"this_property": ["r²SCAN single point with independent-particle optics (8 atoms, 528 k-points, 264-point k-mesh for the optics, 108 bands, k·p interpolation between the k-points, spin-polarised): 77 s on 16 vCPUs (Intel Xeon)."]}}